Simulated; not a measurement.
{"formula": "C6H12FeN8O8", "space_group": "P-1", "property": "effective masses", "method": {"name": "r²SCAN+rVV10 without spin–orbit coupling or phonons, as the bare bands' conductivity masses, averaged over each edge's carriers at 300 K", "program": "The DFT code and BoltzTraP2 26.3.1", "known_error": "We have no test on the edges of a gap that may lie between d levels, whose masses depend strongly on the functional."}, "notes": ["A carrier's mass is the harmonic mean over directions.", "The distance to the next band is the least at one k-point, among the states within 0.1 eV of the edge.", "Values are capped at 50 mₑ. A heavier mass is only rough, and the interpolation's noise can make it far too light.", "Coordinates of k are in the reciprocal axes of the conventional cell.", "The remaining notes are on the crystal's structure and ground state.", "The gap in r²SCAN+rVV10 is typically 20 to 30% too narrow, by our tests."], "caution": "Some of these results are doubtful; see the notes after them.", "values": {"electron_mass_mₑ": 1.9, "electron_masses_by_direction_mₑ": {"along b": 0.69, "at 6° from the normal to the ab plane": 5.8, "normal to the bc plane": "over 50"}, "electron_density_of_states_mass_mₑ": 5.1, "effective_density_of_conduction_states_at_300_K_per_cm3": 2.9e+20, "conduction_bottom_at": "zone-boundary point k = (0, 0, 0.5)", "distance_to_the_next_conduction_band_eV": 0.15, "hole_mass_mₑ": 2.9, "hole_masses_by_direction_mₑ": {"along b": 1.0, "at 7° from the normal to the bc plane": 21, "normal to the ab plane": "over 50"}, "hole_density_of_states_mass_mₑ": 6.5, "effective_density_of_valence_states_at_300_K_per_cm3": 4.1e+20, "valence_top_at": "zone-boundary point k = (0.5, 0, 0)", "distance_to_the_next_valence_band_eV": 0.18}, "structure": {"cell": {"a": 6.52, "b": 6.706, "c": 8.409, "alpha": 109.97, "beta": 89.68, "gamma": 107.39}, "sites": [["Fe", "1a", 0, 0, 0], ["C", "2i", 0.1384, 0.6901, 0.1041], ["C", "2i", 0.1464, 0.4863, 0.1027], ["C", "2i", 0.1182, 0.2045, 0.3826], ["O", "2i", 0.3194, 0.6101, 0.5243], ["O", "2i", 0.3126, 0.0683, 0.9848], ["O", "2i", 0.3615, 0.5623, 0.7654], ["O", "2i", 0.4199, 0.068, 0.6873], ["N", "2i", 0.0072, 0.2929, -0.0015], ["N", "2i", 0.0575, 0.1221, 0.2381], ["N", "2i", 0.1782, 0.2709, 0.5456], ["N", "2i", 0.2906, 0.4911, 0.6139], ["H", "2i", 0.2532, 0.8417, 0.189], ["H", "2i", 0.266, 0.4804, 0.188], ["H", "2i", 0.3584, 0.0798, 0.8732], ["H", "2i", 0.3258, 0.1246, 0.6366], ["H", "2i", 0.3837, 0.9087, 0.6206], ["H", "2i", 0.4157, 0.1856, 0.0767]], "relaxed_in": "r²SCAN+rVV10", "starting_structure": "a measured one from the Crystallography Open Database"}, "ground_state": {"method": "r²SCAN+rVV10", "program": "dft", "energy_above_hull_meV_per_atom": 387, "magnetic_order": "none"}, "notes_on_the_results": {"notes": ["The conduction band comes within 0.02 eV of its bottom at the zone-boundary point k = (0.5, 0, −0.5) too.", "Electrons, whose edge lies at the zone-boundary point k = (0, 0, 0.5): 0.69 mₑ along b, 5.85 at 6° from the normal to the ab plane and 160 normal to the bc plane, with a harmonic mean of 1.85. Their band comes within 0.02 eV of that edge at the zone-boundary point k = (0.5, 0, −0.5), where the gap counts as direct. Their density-of-states mass, with all bands and valleys, is 5.08 mₑ. At the edge's own wavevector, the next band lies 0.41 eV higher. Among the states within 0.1 eV of the edge, that vertical distance falls to about 0.15 eV.", "The valence band comes within 0.02 eV of its top at the zone-boundary point k = (0.5, 0, −0.5) too.", "Holes, whose edge lies at the zone-boundary point k = (0.5, 0, 0): 1.01 mₑ along b, 20.6 at 7° from the normal to the bc plane and 1300 normal to the ab plane, with a harmonic mean of 2.88. Their band comes within 0.02 eV of that edge at the zone-boundary point k = (0.5, 0, −0.5), where the gap counts as direct. Their density-of-states mass, with all bands and valleys, is 6.48 mₑ. At the edge's own wavevector, the next band lies 0.32 eV lower. Among the states within 0.1 eV of the edge, that vertical distance falls to about 0.18 eV.", "The gap of these bands, 1.51 eV, is well under HSE06's with spin–orbit coupling, 2.88, but HSE06 can overstate the gaps of such compounds, so either may be the nearer.", "The remaining notes are on the crystal's structure and ground state.", "Its volume ends 12% smaller and its cell's b ends 7% shorter than in the measured structure from which it began. The calculation leaves out thermal and zero-point expansion.", "An atom of Fe has a shortest bond of 1.88 Å, against 2.08 in the starting structure. So it may have ended in a lower spin state than the real crystal's, and then the structure, moments and gap aren't the real one's."]}, "run_times": {"this_property": ["r²SCAN+rVV10 single point with band energies, 6 runs (35 atoms, 36 k-points): from 11 s (bands at 1 k-point) to 34 s (bands at 320 k-points) on 16 vCPUs (AMD EPYC), summing to 2.0 min.", "BoltzTraP2, band interpolation and Boltzmann transport (35 atoms, 6 bands, 618 irreducible k-points): 9 s on 4 vCPUs (AMD EPYC).", "Together these used 32 vCPU-minutes."]}}